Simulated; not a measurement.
{"title": "F• breaking the Si–Si back bond of (*Si)₂SiF₂, on Si₀.₅Ge₀.₅(100)-(2×1), with one F on each dimer atom (after 1 F₂), at site 6", "sort": "a radical's attack on a back bond", "process": "chemical etching, by neutral molecules or atoms in a vacuum, with no ions, light or solvent", "equation": "(*Si)₂SiF₂ + F(g) → (*Si)SiF₃ + *Si•", "notation": "A star marks an atom that is bound to the rest of the solid, a dot a dangling bond, and (g) one molecule or atom in the gas.", "surface": "Si₀.₅Ge₀.₅(100)-(2×1), with one F on each dimer atom. It was made from the H-ended face, with F in place of each H. The surface had already been through (*GeF)(*Si)₂SiF + F₂(g) → (*Si)₂SiF₂ + *GeF₂. Each earlier step gave the lowest such product that a search found, whatever its barrier.", "molecules": ["F, fluorine atom"], "series": [{"series": "A radical breaks one of a surface atom's bonds (the surface: Si₀.₅Ge₀.₅(100)-(2×1), with one F on each dimer atom; the site: 6; the bond: to *Si (a back bond); the atom's end groups: F₂; the atom's bonds to the solid: 2; the atom that the radical attacks: the reacting one; the earlier steps: 1 × F₂)", "what_changes": "the etchant", "here": "F"}, {"series": "A radical breaks one of a surface atom's bonds (the etchant: F; the atom's end groups: F₂; the atom's bonds to the solid: 2; the atom that the radical attacks: the reacting one; the earlier steps: 1 × F₂; the kind of bond: one to the solid)", "what_changes": "the surface and its site, and where an atom has unlike bonds the one that breaks", "here": "Si₀.₅Ge₀.₅(100)-(2×1), with one F on each dimer atom; site 6; (*Si)₂SiF₂; bond to *Si (a back bond)"}, {"series": "A radical breaks one of a surface atom's bonds (the etchant: F; the surface: Si₀.₅Ge₀.₅(100)-(2×1), with one F on each dimer atom; the site: 6; the atom's end groups at first: F; the atom that the radical attacks: the reacting one; the kind of bond: one to the solid; the earlier steps' gas: F₂)", "what_changes": "the number of earlier steps on that atom, and where an atom has unlike bonds the one that breaks", "here": "1, (*Si)₂SiF₂, bond to *Si (a back bond)"}, {"series": "A radical breaks one of a surface atom's bonds (the etchant: X; the surface: Si₀.₅Ge₀.₅(100)-(2×1), with one X on each dimer atom; the site: atom 55, (*Si)₂SiX₂; the bond: to *Si (a back bond); the atom's end groups: X₂; the atom's bonds to the solid: 2; the atom that the radical attacks: the reacting one; the earlier steps: 1 × X₂)", "what_changes": "the halogen X", "here": "F"}], "method": {"slab": "The slab was cut from the bulk crystal, with 7 atomic layers and an H-capped back. The lowest 2 layers and their H are held. For this record DFT relaxed all but the 32 held atoms of the slab's 82 (Ge₂₈Si₂₈H₁₆F₁₀), in a periodic cell of 11.07 by 11.07 Å at 90° (1.22 nm²) that is 25 Å high.", "dft": "Plane-wave PAW DFT, with a cutoff of 570 eV (around which the plane waves fade out), a 2×2 mesh of k-points shifted from Γ by 0.5 and 0.5 of a step, Gaussian smearing of 0.01 eV and a dipole correction. Each gas is one molecule in a box, at the same cutoff. Structures were converged on r²SCAN+rVV10's own forces, to 0.03 eV/Å unless a doubt says otherwise, by our optimiser, in which a learned potential only chooses the next point. Each energy is then a single point with a search for lower electronic states, magnetic ones included. The values in HSE06-D3(BJ), rev-vdW-DF2 and RPBE are such single points on r²SCAN+rVV10's structures, and not those methods' own minima or saddles. RPBE has no dispersion term, so can put a state that dispersion binds, as it does a large adsorbed molecule, far too high.", "search": "Paths were searched with the potential PET-MAD (PET-MAD-S 1.6, learned from r²SCAN without spin), with D3(BJ) added. From 2 choices of reacting atoms it relaxed 105 poses with the bonds half made, tried to climb from 12 of them to saddles, and drove the bonds from 10 other starts, and found 15 paths, repeats included. One of the lowest paths was then tried in DFT. A lower path, or another reaction altogether, may exist. Any barrier between the gas and the path's start wasn't searched for in DFT. Beside those counts, a second search from 28 new starts, with another learned potential, offered DFT no further path. Paths that begin after some other reaction were refused. That was so for 5 of the first search's tries, so another reaction may come first. The lowest product was also sought by a second search, from new starts.", "clusters": "A value “on a cluster” is the slab's in HSE06-D3(BJ), plus the named method's less HSE06-D3(BJ)'s on H12F3GeSi5, which is cut from each structure around the reacting atoms, with H on its 12 cut bonds. A gas is its own cluster. Those runs are the DFT code's, all-electron and scalar-relativistic, with the functionals in x2c-TZVPPall with added diffuse functions, and with no counterpoise correction. CCSD(T) is on restricted Hartree–Fock orbitals, with a frozen core and frozen natural orbitals, in x2c-TZVPPall, and MP2 adds the step to x2c-QZVPPall with diffuse functions, without extrapolating. Whatever the cluster leaves out, such as most of a molecule's binding by dispersion, stays the hybrid's. As a test of the cut, the change from r²SCAN+rVV10 to HSE06-D3(BJ) in the reaction energy differs by 0.02 eV between cluster and slab, or 1% of that value.", "zero_point_terms": "They are harmonic, from the vibrations of 9 atoms at and around the reacting bonds, with all the others held.", "warnings": "The optimiser's points go through the program's interface for dynamics, which can warn of a trajectory's energy whenever the search jumps to an unrelated structure. A real change of electronic state at a given structure shows against its single point, and is then listed as a doubt."}, "known_errors": ["For five abstractions of H from silanes and germane by H or Br atoms in the gas, whose measured activation energies are 0.03 to 0.22 eV, r²SCAN+rVV10 and HSE06-D3(BJ) gave no barrier, and CCSD(T) on r²SCAN+rVV10's paths was 67% too low, so all missed our mark. The highest step of one atom's removal didn't predict the measured activation energies of eight whole etches of Si and SiO₂, and missed our mark. Three of those, all by halogens or their atoms, had a stage for which no path to a stable product was found, and the other five were off by 0.8 eV on average (about 80%).", "In a random 44 steps with a whole barrier, a harder search from another seed moved that by a mean 0.04 eV (3%), and lowered no highest saddle by over 0.05 eV, but in two it found only a barrier 0.3 or 0.5 eV (5 or 48%) higher. Of eight with a partial or stray path, it lowered one by 1.05 eV (75% of those barriers' mean). Of 11 with no barrier, it gave a saddle in one. ", "Energies are electronic ones, extrapolated to no smearing, with no zero-point, thermal or entropy terms and no spin–orbit coupling. They hold for this slab and coverage, and the slab's size wasn't varied for this case.", "A surface that earlier steps prepared may not be in its lowest form. "], "doubts": ["Semilocal DFT spreads an unpaired electron too widely, which usually lowers a radical's barriers, and can remove them.", "The alloy is one random arrangement, with each layer half Ge and every dimer Si–Ge, whereas Ge gathers at a real face.", "Some of these results are doubtful; see the notes after them."], "reacting_bonds": {"mechanism_searched": "The radical binds to the reacting Si atom, and the bond parts. An attack on the bond's other atom is another step.", "site_and_mechanism": "directly", "bonds_to_form": ["Si55–F83"], "bonds_to_break": ["Si55–Si48"]}, "outcome": "No barrier was found along this path. DFT followed it downhill to the reacted state. It starts 0.21 eV below the reactants apart, with the gas's nearest atom 3.0 Å from one of the surface's.", "values": [{"quantity": "barrier from the path's start to its end", "definition": "No saddle was found, in r²SCAN+rVV10. The other methods didn't test that.", "eV": {"r²SCAN+rVV10": 0.0}}, {"quantity": "reaction energy", "definition": "The energy of the path's end less that of the reactants apart. It's negative where the step releases energy. The product is the minimum in which this path ends, and may not be the lowest.", "eV": {"r²SCAN+rVV10": -4.04, "CCSD(T) on a cluster": -3.9, "HSE06-D3(BJ)": -3.77, "rev-vdW-DF2": -4.14, "RPBE": -3.71, "ωB97M-V on a cluster": -3.89}, "agreement": "The slab's 3 methods with dispersion agree on the sign, and span 0.37 eV, or 9% of r²SCAN+rVV10's value. RPBE, without dispersion, has the same sign as r²SCAN+rVV10.", "zero_point_term_to_add_eV": {"r²SCAN+rVV10": 0.06}}], "notes": ["A separate search over sites and conformers found no product of this equation alone that lies more than 0.05 eV below this path's.", "RPBE's values are less sure, since the program warned of the path's end (changed spin)."], "states": {"about": "All of these are r²SCAN+rVV10's, unless a key names another method. An atom's number is its place in the cell, and a bonded neighbour is any atom within about 1.3 times the sum of the covalent radii, which at a saddle can be a mere contact. Energies count from the surface before the step, with any arriving gas far away. Bader's charges are left out where their basins were doubtful, and on a slab with covalent bonds between like atoms, where their signs can mislead. Löwdin's are on another scale, and are too positive by the electrons that their orbitals miss, as their mean shows. Atoms' moments are Hirshfeld's. A slab's gap and edges are those of the whole thin slab at its k-points, surface states and underside included, so they aren't the material's own. Those points omit Γ, so they can overstate even the slab's gap, and serve only to compare states. The dipole is the whole cell's, and is positive where its positive end is on top.", "in_order": [{"state": "the surface before the step", "is": "a minimum", "lengths_Å": {"Si55–Si48": 2.35}, "bonded_neighbours_Å": {"Si48": "Si55 2.35, Si35 2.36, Si40 2.37, Ge56 2.41", "Si55": "F81 1.59, F79 1.59, Si47 2.34, Si48 2.35"}, "loewdin_charges_e": {"Si48": -0.07, "Si55": 1.27, "mean of all atoms": 0.04}, "gap_eV": {"r²SCAN+rVV10": 1.48, "HSE06-D3(BJ)": 1.9}, "band_edges_from_the_vacuum_eV": {"r²SCAN+rVV10": {"highest_filled": -7.02, "lowest_empty": -5.54}, "HSE06-D3(BJ)": {"highest_filled": -7.37, "lowest_empty": -5.47}}, "dipole_e_Å": -1.4}, {"state": "the arriving gas", "is": "an atom of F", "bonded_neighbours_Å": {"F83": "none"}, "loewdin_charges_e": {"F83": 0.0, "mean of all atoms": 0.0}, "moments_muB": {"molecule": 1.0, "F83": 1.0}}, {"state": "the path's start", "is": "no minimum, but the point from which DFT's free relaxation began, as the potential's search placed it", "energy_eV": -0.21, "lengths_Å": {"Si55–F83": 3.77, "Si55–Si48": 2.35}}, {"state": "the path's end", "is": "a minimum", "energy_eV": -4.04, "lengths_Å": {"Si55–F83": 1.58, "Si55–Si48": 3.59}, "bonded_neighbours_Å": {"Si48": "Si35 2.32, Si40 2.36, Ge56 2.39", "Si55": "F81 1.56, F83 1.58, F79 1.59, Si47 2.35", "F83": "Si55 1.58"}, "loewdin_charges_e": {"Si48": 0.03, "Si55": 1.7, "F83": -0.45, "mean of all atoms": 0.04}, "moments_muB": {"cell": 1.0, "Si48": 0.49}, "gap_eV": {"r²SCAN+rVV10": 0.62, "HSE06-D3(BJ)": 0.95}, "dipole_e_Å": -1.4}]}, "structures": {"about": "Positions in Å of the reacting groups and the atoms that hold them, with the vacuum along +z. The minima and saddles are r²SCAN+rVV10's. The slab is periodic in its plane, so two bonded atoms may be printed a cell apart.", "the path's start": "Si35 2.73 -0.03 12.42; Si40 0.04 2.80 12.53; Si47 -1.36 -1.42 13.93; Si48 1.41 1.35 13.80; Si55 -0.02 0.07 15.15; Ge56 3.25 2.18 15.12; F79 -0.96 1.09 15.91; F81 0.89 -0.72 16.18; F83 -1.39 -0.94 18.52", "the path's end": "Si35 2.76 0.00 12.38; Si40 0.05 2.74 12.56; Si47 -1.36 -1.38 13.95; Si48 1.40 1.25 13.79; Si55 -1.15 -0.11 15.91; Ge56 3.20 2.10 15.12; F79 -0.77 1.42 15.73; F81 -0.25 -0.73 17.03; F83 -2.65 -0.07 16.40"}, "notes_on_the_results": {"doubts": ["The single point of the path's end, whose energy is the one used, lies 0.11 eV below the run that made its structure, so the two are probably in different electronic states."]}, "run_times": ["r²SCAN+rVV10 relaxation, with the learned potential PET-MAD choosing the steps, 8 runs (80 to 83 atoms): 42 to 1,422 s each on 16 vCPUs (AMD EPYC, Intel Xeon).", "r²SCAN+rVV10 single point, with a search for lower electronic states, 12 runs (80 to 83 atoms): 64 to 1,281 s each on 16 vCPUs (AMD EPYC, AMD EPYC 9755, Intel Xeon, Intel Xeon 6975P-C).", "search for the lowest product with the learned potential PET-MAD and D3(BJ), 2 runs (82 to 83 atoms): 241 to 297 s each on 16 vCPUs (AMD EPYC).", "r²SCAN+rVV10 relaxation of a molecule in the DFT code, with the learned potential PET-MAD choosing the steps, 2 runs (1 to 2 atoms): 16 to 19 s each on 8 vCPUs (AMD EPYC).", "r²SCAN+rVV10 single point of a molecule in the DFT code, with a search for lower electronic states, 2 runs (1 to 2 atoms): 18 to 22 s each on 8 vCPUs (AMD EPYC).", "relaxations with the learned potential PET-MAD and D3(BJ) (82 atoms): 114 s on 8 vCPUs (Intel Xeon).", "search for the step's paths with the learned potential PET-MAD and D3(BJ) (83 atoms): 841 s on 16 vCPUs (AMD EPYC).", "starts for a second search with the learned potential PET-MAD and D3(BJ) (83 atoms): 204 s on 8 vCPUs (AMD EPYC).", "searches for saddles and their ends with a learned potential, and not DFT (83 atoms): 113 s on one shared H100.", "r²SCAN+rVV10 search for saddles and their ends in the DFT code, with the learned potential PET-MAD choosing the steps, 2 runs (83 atoms): 2,364 to 3,731 s each on 16 vCPUs (AMD EPYC, Intel Xeon).", "first guesses at the step's saddles with the learned potential PET-MAD and D3(BJ) (83 atoms): 218 s on 16 vCPUs (AMD EPYC).", "relaxations with a learned potential, and not DFT (83 atoms): 28 s on one shared H100.", "checks of the proposed structures with the learned potential PET-MAD and D3(BJ) (83 atoms): 20 s on 8 vCPUs (AMD EPYC).", "rev-vdW-DF2 single point of a molecule in the DFT code, with a search for lower electronic states (1 atoms): 17 s on 8 vCPUs (AMD EPYC).", "RPBE single point of a molecule in the DFT code, with a search for lower electronic states (1 atoms): 8 s on 8 vCPUs (AMD EPYC).", "HSE06-D3(BJ) single point of a molecule in the DFT code, with a search for lower electronic states (1 atoms): 10 s on 8 vCPUs (AMD EPYC).", "rev-vdW-DF2 single point, with a search for lower electronic states, 2 runs (82 to 83 atoms): 48 to 274 s each on 16 vCPUs (AMD EPYC, Intel Xeon).", "RPBE single point, with a search for lower electronic states, 2 runs (82 to 83 atoms): 69 to 328 s each on 16 vCPUs (AMD EPYC, Intel Xeon).", "HSE06-D3(BJ) single point, with a search for lower electronic states, 2 runs (82 to 83 atoms): 26 s each on one H100.", "r²SCAN+rVV10 force constants by finite differences in the DFT code, 2 runs (82 to 83 atoms): 1,388 to 1,754 s each on 16 vCPUs (AMD EPYC, Intel Xeon).", "r²SCAN+rVV10 force constants by finite differences in the DFT code (1 atoms): 24 s on 8 vCPUs (AMD EPYC).", "single points of a molecule or a capped cluster in HSE06-D3(BJ), ωB97M-V, r²SCAN+rVV10, in a triple-zeta basis, in the DFT code, 3 runs (1 to 21 atoms): 3 to 42 s each on 8 vCPUs (AMD EPYC, AMD EPYC 9755).", "CCSD(T) of a molecule or a capped cluster in a triple-zeta basis, with MP2 in a quadruple-zeta one, in the DFT code (20 atoms): 146 s on 16 vCPUs (Intel Xeon).", "CCSD(T) of a molecule or a capped cluster in a triple-zeta basis, with MP2 in a quadruple-zeta one, in the DFT code (1 atoms): 5 s on 8 vCPUs (AMD EPYC).", "CCSD(T) of a molecule or a capped cluster in a triple-zeta basis, with MP2 in a quadruple-zeta one, in the DFT code (21 atoms): 207 s on 32 vCPUs (AMD EPYC)."]}